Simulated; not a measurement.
{"formula": "TaMnIrPt", "space_group": "Pmmm", "property": "orbital make-up of the electronic states", "method": {"name": "r²SCAN, with Löwdin's projections of the states", "program": "our DFT code", "known_error": "In our tests on 61 crystals, our DFT code and VASP agreed within 0.05 eV on a centre and 1 point on a share nine times in ten, but another choice of orbitals often changes a share by 10 to 60% of itself, and typically moves a centre by 0.1 eV, or by 0.3 for an early metal's d and 0.7 for a metal's p."}, "notes": ["Our DFT code projects the states on free atoms' orbitals, made orthogonal by Löwdin's method, and our own script averages over energy, so counts and shares are approximate.", "A shell's centre is the mean energy of the middle 80% of its filled states, over all its element's atoms, and its marks are the means around their 10% and 90% points. Its count includes its share of the bonds, so a formally empty shell has one too.", "Energies are from the Fermi level, and states are counted down to −12 eV, or −17 for Ta 5d. A shell may have gaps between its marks, so its centre is a mean and needn't be a level. Weight in a distant band can pull a mark far out, and the centre too.", "Densities of states are of both spins, and are converged to about 5%, except beside narrow peaks and in dips. Those at the Fermi level are averaged over about 0.1 eV, so beside a steep edge they take in its tail.", "The rest of the states lies in shells that aren't named, such as most elements' outer s, or in no orbital, as between the atoms. Most metals' empty p shells aren't projected on, so their neighbours' counts and shares take in part of that weight.", "These states are calculated without spin–orbit coupling, which would split Ir 5d, Pt 5d and Ta 5d.", "The remaining notes are on the crystal's structure and ground state.", "r²SCAN can give a metal moments that are too large, or that the real one lacks, and can choose the wrong order."], "values": {"filled_shells": {"Ta 5d": {"electrons_per_atom": 3.9, "centre_eV": -3.57, "lower_mark_eV": -6.3, "upper_mark_eV": -0.7}, "Mn 3d": {"electrons_per_atom": 5.7, "centre_eV": -2.67, "lower_mark_eV": -5.2, "upper_mark_eV": -0.7}, "Ir 5d": {"electrons_per_atom": 8.0, "centre_eV": -3.51, "lower_mark_eV": -5.9, "upper_mark_eV": -1.3}, "Pt 5d": {"electrons_per_atom": 8.9, "centre_eV": -4.41, "lower_mark_eV": -6.2, "upper_mark_eV": -1.8}}, "states_at_the_fermi_level_per_eV_per_atom": 0.5, "mean_states_per_eV_per_atom_in_ranges_from_the_fermi_level": {"−1.5 to 0 eV": 0.67, "−0.3 to 0 eV": 0.51, "0 to 0.3 eV": 0.44, "0 to 1.5 eV": 0.66}, "shares_at_the_fermi_level_percent": {"Mn 3d": 37, "Ta 5d": 30, "Ir 5d": 13, "Pt 5d": 8, "the rest": 13}, "states_at_the_fermi_level_per_eV_per_atom_of_its_element": {"Ta 5d": 0.6, "Mn 3d": 0.74, "Ir 5d": 0.26, "Pt 5d": 0.16}}, "structure": {"cell": {"a": 3.879, "b": 3.816, "c": 4.036}, "sites": [["Ta", "1a", 0, 0, 0], ["Mn", "1d", 0.5, 0, 0.5], ["Ir", "1f", 0.5, 0.5, 0], ["Pt", "1g", 0, 0.5, 0.5]], "relaxed_in": "r²SCAN", "starting_structure": "a calculated one from the Alexandria database"}, "ground_state": {"method": "r²SCAN", "program": "our DFT code", "energy_above_hull_meV_per_atom": 91, "magnetic_order": "ferromagnetic"}, "notes_on_the_results": {"notes": ["Within 1.5 eV of the Fermi level the density of states, per eV and atom and averaged over about 0.1 eV, is highest (1.01) at the upper end of that range. Within 1.5 eV of the Fermi level it is lowest (0.38) at +0.45 eV."]}, "run_times": {"this_property": ["Our DFT code, r²SCAN single point with density of states (4 atoms, 9×9×9 k-mesh, 4,624-point k-mesh for the density of states, spin-polarised): 25 s on 16 vCPUs (AMD EPYC)."]}}